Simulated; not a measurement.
{"formula": "Cu2InAlS4", "space_group": "I-4", "property": "point defect", "of": {"defect": "In on Cu's site", "site": ["Cu", "2c", 0, 0.5, 0.25]}, "method": {"name": "HSE06 supercell at one k-point, with the atoms held where r²SCAN left them after a search in PBEsol, and corrected for its size", "program": "VASP 6.6.1, with our DFT code for the band gap and the permittivities, and pydefect 0.10.1 for the correction"}, "notes": ["Only the nearest neighbours are listed, so longer bonds may be left out.", "The remaining notes are on the crystal's structure and ground state.", "r²SCAN puts Cu's and Ag's filled d levels too high, so such a compound's gap is typically 0.6 to 1.1 eV too narrow, and can close."], "caution": "Some of these results are doubtful; see the notes after them.", "values": {"host_band_gap_eV": 2.06, "stable_charges": [2, 0], "further_charges_may_be_stable": true, "transition_levels": [{"charges": "+2/0", "above_valence_band_eV": 1.35, "below_conduction_band_eV": 0.71}]}, "structure": {"cell": {"a": 5.406, "c": 10.805}, "sites": [["Cu", "2a", 0, 0, 0], ["Cu", "2c", 0, 0.5, 0.25], ["In", "2b", 0, 0, 0.5], ["Al", "2d", 0, 0.5, 0.75], ["S", "8g", 0.2319, 0.2399, 0.8674]], "relaxed_in": "r²SCAN", "starting_structure": "a calculated one from the Materials Project"}, "ground_state": {"method": "r²SCAN", "program": "our DFT code", "energy_above_hull_meV_per_atom": 5, "magnetic_order": "none"}, "notes_on_the_results": {"notes": ["Charges from +2 to −2 were calculated, in a supercell of 48 atoms whose images lie 10.1 Å apart. There, at one mean-value k-point, away from Γ, VASP relaxed 21 defect structures with PBEsol, and then, with r²SCAN, the best at each charge that the defect held. A relaxation stops, often at its first step in the second functional, once it is predicted to gain under 4 meV more in the first or 8 meV in the second, and that gain is counted. One that runs out of steps may have up to 50 meV left. The size correction (after Kumagai and Oba) uses a static permittivity of 9.2 to 9.7 by axis. Of two sites it is on the one that is lowest at a charge of +2, by 0.03 eV in PBEsol. Its other charges were started only there, and on another site its levels may differ.", "VASP then ran HSE06 on five of the defect's structures and on the perfect cell, with the atoms held. Those are the states that were stable in r²SCAN or might become so, and the hybrid hasn't tested any other charge. The valence-band top is the perfect cell's highest level, moved by r²SCAN's step from its k-point to the true top, and the gap of 2.1 eV is HSE06's by our DFT code.", "As the Fermi level rises through the gap, the defect's charge goes from +2 to 0. (+2/0) lies 1.35 eV above the valence-band top and 0.71 eV below the conduction-band bottom. It takes more than one electron at once, but there the charge +1 lies 0.02 eV higher, so near that a negative U isn't shown. No negative state was found to be stable in the gap (though the crossing (0/−1) lies only 0.24 eV inside the conduction band).", "Counting from the valence-band top, the study from r²SCAN's energies, in the same gap, has (+2/+1) at 1.13 eV; (+1/0) unsettled at 1.59 eV. That study's energy at a charge of +1 isn't plain r²SCAN's, whose self-interaction tends to spread a carrier. The trapped electron's energy is taken from its orbital, as calculated in the same structure without that carrier. Not all of that study's levels are settled.", "At a charge of +2, it has 4 S at 2.49 Å, where Cu had 4 S at 2.32 Å. At a charge of 0, it has 4 S at 2.65 to 3.00 Å and 1 In at 3.03 Å, where Cu had 4 S at 2.32 Å, and lies 0.6 Å off the site, and one S atom has moved 1.0 Å away from the defect's site.", "With self-interaction taken out, the study in r²SCAN traps an electron 0.93 eV from the conduction-band bottom, at a charge of +1. Methods can differ by half an eV or more on such a carrier, even on one structure."], "on_the_method": {"known_error": "This sort of defect wasn't checked systematically, but donors' levels deeper than 0.1 eV were 0.3 eV from measured ones on average, and anion vacancies' 0.5 eV."}}, "run_times": {"this_property": ["Our DFT code, r²SCAN single point (8 atoms, 75 k-points): 6 s on 4 vCPUs (Intel Xeon 6975P-C).", "Our DFT code, HSE06 single point (8 atoms, 5×5×5 k-mesh): 42 s on 16 vCPUs (AMD EPYC).", "Our DFT code, r²SCAN single point with band energies (8 atoms, 128 k-points, bands at 4 k-points): 8 s on 4 vCPUs (AMD EPYC).", "Our DFT code, r²SCAN DFPT Γ-point phonons, permittivity and Born charges with their ground state (8 atoms, 128 k-points, further k-points of its own for the field's response): 32 s on 16 vCPUs (AMD EPYC 9R45).", "pydefect, finite-size charge corrections, 29 runs: 2 to 4 s each on 4 vCPUs, summing to 81 s.", "Its runs, timed or not, include those on the perfect crystal, and the semilocal search for the defect's structures."]}}